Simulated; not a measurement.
{"formula": "Tl2Sr3Br8", "space_group": "C2/m", "property": "spin–orbit splittings at the band edges", "method": {"name": "r²SCAN with spin–orbit coupling", "program": "dft", "known_error": "In our tests on 11 semiconductors with no atom heavier than tellurium, r²SCAN's split-off energies were typically 5% under the measured ones (in Carrier and Wei, arXiv:cond-mat/0403409), while its gaps are usually too narrow, and its spin splittings have had only one test against measurement (Sakano et al., arXiv:1205.3005)."}, "notes": ["The bands, and so the gap, were made self-consistent with spin–orbit coupling, with no atom moved.", "The crystal has an inversion, which with time reversal keeps every level twofold, so no band's spins are split.", "The ground state's gap with the coupling is from another run, whose band edges were sought in another way.", "Coordinates of k are in the reciprocal axes of the conventional cell.", "The remaining notes are on the crystal's structure and ground state.", "Without spin–orbit coupling, the gap in r²SCAN+rVV10 of a halide of Tl or Pb is typically about 10% too narrow.", "With spin–orbit coupling a gap in r²SCAN+rVV10 is usually too narrow, so it needn't be nearer the real one than the gap without."], "values": {"r²SCAN_gap_without_the_coupling_eV": 4.45, "r²SCAN_gap_with_the_coupling_eV": 4.07, "valence_top_at": "near k = (0.19, 0.03, 0.29)", "conduction_bottom_at": "zone-boundary point k = (1, 0, 0)", "valence_spin_splitting_meV": 0, "valence_spin_splitting_coefficient_α_eV_Å": 0, "conduction_spin_splitting_meV": 0, "conduction_spin_splitting_coefficient_α_eV_Å": 0}, "structure": {"cell": {"a": 15.913, "b": 8.983, "c": 7.696, "beta": 109.54}, "sites": [["Tl", "4i", 0.2702, 0, 0.8416], ["Sr", "2a", 0, 0, 0], ["Sr", "4h", 0, 0.2595, 0.5], ["Br", "4i", 0.1078, 0, 0.4121], ["Br", "4i", 0.3805, 0, 0.5537], ["Br", "8j", 0.114, 0.2316, 0.9024]], "relaxed_in": "r²SCAN+rVV10", "starting_structure": "a calculated one from the Alexandria database"}, "ground_state": {"method": "r²SCAN+rVV10", "program": "dft", "energy_above_hull_meV_per_atom": 83, "magnetic_order": "none"}, "notes_on_the_results": {"notes": ["Without the coupling, neither edge is a threefold level that lies clear of the other bands, so no split-off energy is given."]}, "run_times": {"this_property": ["r²SCAN single point (13 atoms, 24 k-points): 12 s on 4 vCPUs (Intel Xeon).", "r²SCAN single point (13 atoms, 84 k-points): 6 s on 16 vCPUs (Intel Xeon).", "r²SCAN single point with band energies, 2 runs (13 atoms, 24 k-points): 9 s (bands at 34 k-points) and 14 s (bands at 65 k-points) on 16 vCPUs (Intel Xeon).", "r²SCAN single point with band energies (13 atoms, 24 k-points, bands at 15 k-points): 17 s on 4 vCPUs (Intel Xeon).", "r²SCAN+SOC single point with band energies (13 atoms, 24 k-points, with a search for the band edges over many further k-points): 38 s on 16 vCPUs (Intel Xeon).", "Together these used 20 vCPU-minutes."]}}